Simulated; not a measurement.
{"property": "core-level binding energies and their shifts (XPS)", "surface": "β-Si₃N₄(0001) with 6.0 NH₂ and 6.0 NH per nm²", "species": "AlMe2Cl (chlorodimethylaluminium), adsorbed whole. Its Al is bonded to 1 N of the surface. It accepts 2 hydrogen bonds.", "structure_from": "r²SCAN+rVV10 in our DFT code relaxed it, after a search with a learned potential. It's the lowest structure found in which the adsorbate stays whole, and its reactions, which may lead lower, weren't searched for. In that functional it lies at -1.78 eV from the clean slab and the free adsorbate.", "series": ["Core levels after adsorption of the methylaluminium chlorides on β-Si₃N₄(0001) with 6.0 NH₂ and 6.0 NH per nm², changing the number of Cl", "Core levels after adsorption of compounds of Al on β-Si₃N₄(0001) with 6.0 NH₂ and 6.0 NH per nm², changing the ligands", "Core levels after adsorption of AlMe2Cl on NHx-ended nitrides, changing the nitride", "Core levels after adsorption of AlMe2Cl on NHx-ended silicon nitride, changing its form and face", "Core levels after adsorption of AlMe2Cl on the metals, nitrides and oxides that meet in selective deposition, changing the surface", "Core levels after adsorption of AlMe2Cl on β-Si₃N₄(0001), changing how the surface is ended"], "slab": "The slab was cut from the bulk crystal, with five atomic planes. Its lowest layers are held at the bulk's places, and their cut bonds are capped with H. Its top was annealed with the learned potential PET-MAD-S 1.6, and r²SCAN+rVV10 then chose among several forms. Here its cell has 45 Si, 69 N, 51 H, Al, 2 C and Cl in all, on 1.50 nm², which makes 0.67 of the added species per nm². The crystal's own narrow channels run straight through the slab, to its held back.", "definition": "A binding energy is the energy that takes one electron out of that atom's core shell, with the other electrons relaxed and the nuclei held, as in the main line of an X-ray photoelectron spectrum (XPS). It counts from the clean face's vacuum level, with the substrate's own lines held where they are on the clean face, as spectra are aligned in practice. A measured spectrum counts from the sample's Fermi level, and so lies several eV lower, so it's the distances between the lines here, the substrate's included, that compare with one. A shift is this line less the other, so that a positive one is a higher binding energy. Its initial-state part is the change in the depth of the shell's Kohn–Sham level without a hole, and its final-state part is the rest, which is negative where the hole is better screened. Satellites, multiplets and vibrations are left out.", "method": "Plane-wave PAW DFT in VASP 6.6.1, in r²SCAN, HSE06 and PBEsol, all on that one structure, with a cutoff of 450 eV, real-space projectors, Gaussian smearing of 0.05 eV, the Γ point, and the Coulomb kernel cut off across the vacuum. The PAW files are Si_GW, N_GW, H, Al_GW, C and Cl_GW. Each energy is the difference of two self-consistent total energies, with and without the hole (ΔSCF). The hole is spherical and has no spin, and the rest of the core is frozen. The runs have no spin. The electron leaves the slab. Our own classical correction turns the thin slab, with a hole in every cell, into a thick solid with one hole. It treats the hole as a charge in a layered dielectric (after Komsa and Pasquarello, Phys. Rev. Lett. 110, 095505, 2013), whose permittivity is the slab's own answer to a field in r²SCAN. With a hole the bands' fillings are held, with few or no empty bands, so VASP's warnings of too few bands and of their order are expected. The energy is minimised until a step gains under 3 meV, or for at most 16 steps (twice, if those still gain over 30), in PBEsol from the ground state's orbitals, and then in each other functional from the last one's. That aims at the state which grows out of the ground state, though where the hole pulls an empty level down, electrons can drift into it. Charges are Bader's, from critic2, and count the hole's own. They're only a rough guide to a shift, since a hole makes its atom's basin swell, and the border between two atoms of one element moves easily. So a species' gain of Bader electrons overstates what the hole draws from the slab, most of all where its atom is bonded to the surface. A bond here is a distance within about 0.4 Å of the sum of two covalent radii.", "scale": "The calculation gives only differences, so each functional is made to match one measured line of each element, which no shift depends on: Al 2p3/2 at 72.7 eV from the Fermi level in aluminium (as given by Preobrajenski et al., 2021), with HSE06 made to match r²SCAN on AlCl3 gas instead; Cl 2p3/2 at 207.39 eV in HCl gas (as given by Beach, 1985); C 1s at 290.84 eV in CH4 gas (as given by Wang and Chong, 2025); N 1s at 405.52 eV in NH3 gas (as given by Jana and Herbert, 2023); Si 2p3/2 at 107.1 eV in SiH4 gas (our estimate from the 107.3 eV that Ozaki et al., 2016 give for Si 2p, which we take for the doublet's centre). ", "known_errors": "Our lab check was on OH, water and small molecules on oxides, half of them on TiO₂. r²SCAN missed 14 measured shifts between two lines of one element in one sample by 0.30 eV on average, or 11% of their mean size (HSE06 by 0.31 eV and PBEsol by 0.29 eV), and by 1.1 at most, and had the right sign in 14 of the 14 of 0.2 eV or more. It missed 4 distances between lines of unlike elements by 0.34 eV on average, or 0.16% (HSE06 by 0.26 eV and PBEsol by 0.53 eV), and by 0.5 at most. That met our own marks. It had no case like this one, with such a species on this sort of substrate, so these values' errors may be larger. The scale of Al is set in a metallic crystal, and carries over to other materials less well. On such scales r²SCAN's binding energies of gases were off from measurements by -0.1 to +0.1 eV for Sn, -1.2 to -0.3 eV for Ti, -1.1 to -0.3 eV for Cr, +0.3 to +0.4 eV for Fe and +0.2 to +0.9 eV for Co (at most 0.3%), and no other element was tested. A distance between such a line and another element's has that error too, and shifts between like compounds should be surer. On the molecules by which we chose the PAW files, r²SCAN's shifts differed on average from those of all-electron PySCF, whose whole core relaxes, by 0.15 eV for Al (6%; 6 molecules; 0.09 eV in the final-state part alone), 0.09 eV for Cl (3%; 7 molecules; 0.03 eV in the final-state part alone), 0.05 eV for C (1%; 10 molecules; 0.03 eV in the final-state part alone), 0.04 eV for N (1%; 8 molecules; 0.02 eV in the final-state part alone) and 0.18 eV for Si (7%; 6 molecules; 0.11 eV in the final-state part alone). In tests on a few insulators and semiconductors, a line moved by 0.03 eV on average and 0.16 at most with the holes twice as far apart, at the same coverage (21 holes, in PBEsol); by 0.03 eV on average and 0.10 at most with a thicker slab (9 holes, in PBEsol); by 0.01 eV on average and 0.08 at most with a finer k-mesh (15 holes, in PBEsol); by 0.03 eV on average and 0.13 at most with a cutoff of 600 eV and exact projectors (9 holes, in r²SCAN). Between our thin slabs of one compound, the distance of the substrate's own lines from each other varies by up to about 0.4 eV (0.7 in SrTiO₃). No shift of a surface species from a free molecule was checked against measurements, and such a one also has the error of the face's vacuum level. The lines are for this coverage, and include the field of the species in the other cells. In three PBEsol tests outside metals, a quarter of the coverage moved a line by 0.14 to 0.37 eV, or 14 to 27% of the species' change to the vacuum level. A line also depends on its structure: bonds 0.02 Å shorter moved one molecule's Hf 4f by 0.22 eV.", "substrate": {"about": "Its own lines are of a hole on one atom near the clean slab's middle, which is only 4 Å under its outermost atoms, moved by their initial-state shifts to the mean of that element's atoms there.", "binding_energy_eV": {"Si 2p3/2": {"r²SCAN": 104.67, "HSE06": 104.68, "PBEsol": 104.55}, "N 1s": {"r²SCAN": 400.42, "HSE06": 400.44, "PBEsol": 400.55}}, "standard_deviation_of_those_atoms'_levels_in_r²SCAN_eV": {"Si": 0.05, "N": 0.1}, "electronic_permittivity_in_the_slab's_middle_in_r²SCAN": 4.1, "change_of_the_vacuum_level_from_the_clean_face's_in_r²SCAN_eV": 1.14}, "lines": [{"line": "Al 2p3/2", "atom": "Al1", "which_is": "Al in AlMe2Cl, bonded to 2 C and Cl, and to N of the surface", "atoms_like_it_with_itself": 1, "bond_lengths_ang": {"C": [1.96, 1.97], "Cl": [2.19], "surface N": [1.99]}, "height_over_the_clean_face's_outermost_heavy_atom_ang": 2.0, "binding_energy_eV": {"r²SCAN": 77.04, "HSE06": 76.97, "PBEsol": 76.91}, "shifts": [{"from": "free AlMe2Cl's Al bonded to 2 C and Cl", "eV": {"r²SCAN": -3.42, "HSE06": -3.47, "PBEsol": -3.46}, "initial-state_part_in_r²SCAN_eV": -2.22, "final-state_part_in_r²SCAN_eV": -1.2}], "in_r²SCAN": {"bader_charge_without_and_with_the_hole_e": [2.33, 2.45], "species'_gain_of_bader_electrons_with_the_hole": 0.18, "correction_for_the_hole's_images_already_included_eV": 2.42}}, {"line": "Cl 2p3/2", "atom": "Cl2", "which_is": "Cl in AlMe2Cl, bonded to Al", "atoms_like_it_with_itself": 1, "bond_lengths_ang": {"Al": [2.19]}, "hydrogen_bonds": ["accepted from N, 2.42 Å from the H", "accepted from N, 2.56 Å from the H"], "height_over_the_clean_face's_outermost_heavy_atom_ang": 2.4, "binding_energy_eV": {"r²SCAN": 202.6, "HSE06": 202.55, "PBEsol": 202.62}, "shifts": [{"from": "free AlMe2Cl's Cl bonded to Al", "eV": {"r²SCAN": -2.75, "HSE06": -2.77, "PBEsol": -2.75}, "initial-state_part_in_r²SCAN_eV": -1.67, "final-state_part_in_r²SCAN_eV": -1.08}], "in_r²SCAN": {"bader_charge_without_and_with_the_hole_e": [-0.84, -0.01], "species'_gain_of_bader_electrons_with_the_hole": 0.1, "correction_for_the_hole's_images_already_included_eV": 2.45}}, {"line": "C 1s", "atom": "C3", "which_is": "C in AlMe2Cl, bonded to 3 H and Al", "atoms_like_it_with_itself": 2, "bond_lengths_ang": {"H": [1.09, 1.1, 1.1], "Al": [1.97]}, "height_over_the_clean_face's_outermost_heavy_atom_ang": 2.6, "binding_energy_eV": {"r²SCAN": 287.18, "HSE06": 287.21, "PBEsol": 287.26}, "shifts": [{"from": "free AlMe2Cl's C bonded to 3 H and Al", "eV": {"r²SCAN": -2.72, "HSE06": -2.73, "PBEsol": -2.73}, "initial-state_part_in_r²SCAN_eV": -1.81, "final-state_part_in_r²SCAN_eV": -0.91}], "in_r²SCAN": {"bader_charge_without_and_with_the_hole_e": [-0.67, -1.35], "species'_gain_of_bader_electrons_with_the_hole": 0.07, "correction_for_the_hole's_images_already_included_eV": 2.49}}, {"line": "N 1s", "atom": "N4", "which_is": "surface N bonded to 2 H and Si, and to Al of the species", "atoms_like_it_with_itself": 1, "bond_lengths_ang": {"H": [1.02, 1.03], "Si": [1.79], "species Al": [1.99]}, "hydrogen_bonds": ["donated to N, 1.94 Å from the H"], "height_over_the_clean_face's_outermost_heavy_atom_ang": 0.0, "binding_energy_eV": {"r²SCAN": 402.85, "HSE06": 402.89, "PBEsol": 402.79}, "shifts": [{"from": "the substrate's own line", "eV": {"r²SCAN": 2.43, "HSE06": 2.46, "PBEsol": 2.24}, "initial-state_part_in_r²SCAN_eV": 1.7, "final-state_part_in_r²SCAN_eV": 0.73}], "in_r²SCAN": {"bader_charge_without_and_with_the_hole_e": [-1.74, -1.52], "correction_for_the_hole's_images_already_included_eV": 2.15}}], "agreement_of_the_functionals": {"shifts_whose_sign_they_agree_on": 4, "shifts_whose_sign_they_disagree_on": 0, "their_mean_span": "0.08 eV, or 3% of the shifts' mean size"}, "clean_face's_top_atoms'_binding_energies_in_r²SCAN_eV": ["N bonded to 2 H and Si, 0.0 Å deep: 402.16", "N bonded to H and 2 Si, 1.5 Å deep: 400.95", "N bonded to 3 Si, 1.2 Å deep: 400.59", "N bonded to 3 Si, 2.9 Å deep: 400.64"], "structure": {"about": "In Å, with z along the outward normal. The atoms with lines are numbered, and the rest of the species and the slab's nearest atoms follow.", "cell_ang": [[13.158, 0.0, 0.0], [-6.579, 11.395, 0.0], [0.0, 0.0, 23.0]], "atoms": ["Al1 0.00 0.00 0.00", "Cl2 0.57 2.07 0.45", "C3 1.35 -1.28 0.64", "N4 0.27 -0.21 -1.96", "C -1.87 -0.28 0.52", "H -2.54 0.53 0.22", "H -1.90 -0.32 1.62", "H -2.29 -1.23 0.17", "H 1.11 -2.30 0.34", "H 1.44 -1.28 1.73", "H 2.35 -1.06 0.24", "H 1.29 -0.24 -2.02", "H 0.01 -1.18 -2.18", "Si -0.22 0.73 -3.41", "H -3.08 -0.16 -1.79", "H 2.11 3.10 -1.10", "H -1.10 3.22 -1.12", "H -4.50 -0.65 -1.12", "H 2.07 -4.44 -1.12", "N 0.45 2.29 -3.24", "N -4.05 -0.37 -1.97", "N 0.43 -2.60 -3.44", "H 1.22 -2.73 -2.81", "N -1.91 0.88 -3.43", "H -2.28 -3.27 -1.82", "N 0.20 -0.15 -4.84", "H 3.17 0.51 -2.61", "N 2.81 0.94 -3.46", "H -2.24 1.57 -2.75", "H -1.13 -4.24 -1.10", "N 2.57 -4.18 -1.96", "Si 0.91 -1.72 -4.84", "H 5.37 -0.72 -1.18", "N 2.59 3.38 -1.95", "H 4.78 0.77 -1.54"]}, "run_times": ["the ground state of a slab in VASP, in PBEsol and then r²SCAN and then HSE06, with its answer to a field (169 atoms): 1,429 s on 16 vCPUs (AMD EPYC).", "a core hole of a slab in VASP, in PBEsol and then r²SCAN and then HSE06, 4 runs (169 atoms): 718 to 949 s each on 16 vCPUs (AMD EPYC, Intel Xeon)."]}